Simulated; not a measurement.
{"formula": "BiFeO3", "space_group": "Pnma", "property": "Bader charges", "method": {"name": "r²SCAN+U (U = 2.5 eV on Fe), with Bader's analysis of the density", "program": "our DFT code", "known_error": "In our tests on over 100 crystals, our DFT code's and VASP's mean charges of an element differed by 0.01 e in the median, and by about 0.3 e at most, in perchlorates, where our DFT code's match a calculation with all the electrons."}, "notes": ["A Bader charge is not an oxidation state: in a salt it's usually smaller, and in an alloy it also counts how the atoms share the space.", "Our own script averages the atoms' charges, and gives any maximum of the density on a bond between two like atoms of a non-metal or metalloid to those atoms.", "The values leave out spin–orbit coupling.", "The remaining notes are on the crystal's structure and ground state.", "A real form can lie above another if it is made at high pressure or temperature. DFT can also misrank two forms, as r²SCAN puts rutile above anatase, and hcp Co above bcc.", "In our tests on oxides, the gap in r²SCAN with a U missed measured ones by 0.5 eV on average, and was about as often too wide as too narrow.", "With spin–orbit coupling a gap in r²SCAN+U is usually too narrow, so it needn't be nearer the real one than the gap without.", "r²SCAN+U can choose the wrong magnetic order, or give one to a crystal that really has none."], "structure": {"cell": {"a": 5.663, "b": 7.81, "c": 5.437}, "sites": [["Bi", "4c", 0.0484, 0.25, 0.4916], ["Fe", "4a", 0, 0, 0], ["O", "4c", 0.4719, 0.25, 0.5961], ["O", "8d", 0.1989, 0.5462, 0.6946]], "relaxed_in": "r²SCAN+U (U = 2.5 eV on Fe)", "starting_structure": "a calculated one from the Materials Project"}, "values": {"mean_charges_e": {"Bi": 1.97, "Fe": 1.9, "O": -1.29}, "mean_basin_volumes_Å3": {"Bi": 16.4, "Fe": 7.5, "O": 12.1}}, "ground_state": {"method": "r²SCAN+U", "program": "our DFT code", "energy_above_hull_meV_per_atom": 23, "magnetic_order": "antiferromagnetic"}, "notes_on_the_results": {"notes": ["The remaining notes are on the crystal's structure and ground state.", "Another structure of this formula, a measured one (COD 2102909) in space group R3c, lies 19 meV per atom below the crystal."]}, "run_times": {"this_property": ["Our DFT code, r²SCAN+U single point with Bader charges (20 atoms, 180 k-points, spin-polarised): 22 s on 16 vCPUs (AMD EPYC)."]}}